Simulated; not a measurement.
{"formula": "Ba3Ta2Se9", "space_group": "P2_1/c", "property": "refractive index and optical absorption", "method": {"name": "r²SCAN+rVV10 by independent particles, moved to HSE06's gap, without excitons, local fields, phonons or spin–orbit coupling", "program": "dft", "known_error": "In our tests on 54 crystals with direct gaps over 1.2 eV, it missed the refractive index measured below the gap by 3% on average, while Abbe numbers were about a quarter too high, and absorption near the edge was often only half the measured."}, "notes": ["The onsets share the error of HSE06's gap. In our tests on 150 semiconductors to which it gave 1 to 4 eV, HSE06 missed the measured gap by 0.3 eV on average, and was up to about 1 eV too narrow in ionic ones.", "The remaining notes are on the crystal's structure and ground state.", "The gap in r²SCAN+rVV10 is typically 20 to 30% too narrow, by our tests."], "caution": "Some of these results are doubtful; see the notes after them.", "structure": {"cell": {"a": 7.366, "b": 12.394, "c": 17.605, "beta": 97.38}, "sites": [["Ba", "4e", 0.2381, 0.0871, 0.0848], ["Ba", "4e", 0.2475, 0.0638, 0.4175], ["Ba", "4e", 0.2505, 0.7477, 0.7472], ["Ta", "4e", 0.2163, 0.0624, 0.8508], ["Ta", "4e", 0.2757, 0.0682, 0.6527], ["Se", "4e", -0.0006, 0.0232, 0.2501], ["Se", "4e", 0.0073, 0.652, 0.5808], ["Se", "4e", 0.0084, 0.1932, 0.6175], ["Se", "4e", 0.195, 0.5841, 0.0703], ["Se", "4e", 0.2467, 0.2304, 0.7553], ["Se", "4e", 0.3185, 0.5787, 0.4385], ["Se", "4e", 0.4624, 0.21, 0.8798], ["Se", "4e", 0.4954, 0.5136, 0.2566], ["Se", "4e", 0.4897, 0.1611, 0.5816]], "relaxed_in": "r²SCAN+rVV10", "starting_structure": "a measured one from the Crystallography Open Database"}, "values": {"refractive_index_at_long_wavelengths": 2.87, "electronic_permittivity": 8.24, "refractive_index_at_589_nm": 3.58, "refractive_index_at_589_nm_by_polarisation": {"at 25° from a": 3.25, "along b": 3.45, "at 32° from c": 4.0}, "birefringence_at_long_wavelengths": 0.368, "birefringence_at_589_nm": 0.754, "abbe_number": null, "onset_of_direct_absorption_at_1_per_μm_eV": 2.02, "onset_above_band_gap_eV": 0.09, "onset_of_direct_absorption_at_10_per_μm_eV": 2.31, "direct_absorption_at_589_nm_per_μm": 1.7, "efficiency_of_an_ideal_solar_cell_0.5_μm_thick_by_direct_absorption_percent": 21.7}, "ground_state": {"method": "r²SCAN+rVV10", "program": "dft", "energy_above_hull_meV_per_atom": 0, "magnetic_order": "none"}, "notes_on_the_results": {"notes": ["Every transition is moved up by 0.41 eV, which makes the least direct gap 1.93 eV, as in HSE06. That is also its band gap, to within 0.02 eV.", "The transition across r²SCAN+rVV10's least direct gap, at Γ, is weak: its Kane energy 2|p|²/m is 0.43 eV, as a mean over polarisations. The first transition at that point whose mean Kane energy is 1 eV or more lies 0.64 eV higher.", "Some polarisation reaches 1 per μm at 1.94 eV, and at 2.18 eV all of them do, a spread of 0.23 eV. The first polarisation lies at 30° from a and the last at 39° from c, 74° apart.", "Up to 9 eV, the mean ε₂, smoothed by 0.1 eV, has peaks of 12 at 3.1 eV and 7.4 at 6.2 eV.", "Light of 589 nm lies above the direct gap, so the index there is the real part of a complex one, which we haven't tested and which can change fast with the wavelength. The mean index rises by 0.5815 from 656 to 486 nm, for an Abbe number of 4.5, which doesn't count, since the crystal absorbs at or near those wavelengths.", "Sunlight (AM1.5G) offers 16.3 mA/cm² above the band gap of 1.92 eV, of which a film 500 nm thick on a mirror, with no reflection at its front, absorbs 14.5. With only the radiative loss of a perfect absorber with that gap, a film's efficiency would be 21.7%."]}, "run_times": {"this_property": ["HSE06 single point with band energies (56 atoms, 4 k-points, bands at 2 k-points): 2.4 min on 32 vCPUs (Intel Xeon).", "r²SCAN+rVV10 single point with independent-particle optics (56 atoms, 16 k-points, 380 empty bands, k·p interpolation between the k-points): 28 min on 32 vCPUs (AMD EPYC).", "r²SCAN+rVV10 single point with independent-particle optics (56 atoms, 16 k-points, 1 k-point for the optics, 201 empty bands): 3.5 min on 16 vCPUs (Intel Xeon).", "Together these used 17 vCPU-hours."]}}